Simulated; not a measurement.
{"formula": "SrCo6O11", "space_group": "P6_3/mmc", "property": "electric field gradients and quadrupole couplings", "method": {"name": "r²SCAN+U (U = 2.3 eV on Co)", "program": "dft", "known_error": "In our tests on 74 crystals, none a known magnet or with a U, 83 quadrupole couplings lay typically 10% from the measured ones, but small ones can be far off, and in four salts with nearly degenerate d orbitals Fe's Mössbauer splittings were mostly 1.6 to 3 times too large."}, "notes": ["The gradients are for atoms at rest. Vzz is the tensor's principal value of largest size. A coupling is the size of eQVzz/h, for the isotope's tabulated quadrupole moment Q (Stone, IAEA, INDC(NDS)-0833, 2021). A site's number counts its element's sites in the structure's order.", "The gradients are those of the magnetic state, whose order, uneven filling of the orbitals or slight distortion can give a site a gradient or an asymmetry that the structure's symmetry forbids. Where it makes a site's atoms differ, the largest is given. An NQR line leaves out the hyperfine field of that order, which would split it.", "The remaining notes are on the crystal's structure and ground state.", "In our tests on oxides, the gap in r²SCAN with a U missed measured ones by 0.5 eV on average, and was about as often too wide as too narrow.", "r²SCAN+U can choose the wrong magnetic order, or give one to a crystal that really has none."], "caution": "Some of these results are doubtful; see the notes after them.", "structure": {"cell": {"a": 5.594, "c": 12.728}, "sites": [["Sr", "2c", "1/3", "2/3", 0.25], ["Co", "2d", "1/3", "2/3", 0.75], ["Co", "4e", 0, 0, 0.1498], ["Co", "6g", 0.5, 0, 0], ["O", "4f", "1/3", "2/3", 0.5781], ["O", "6h", 0.8574, 0.7148, 0.25], ["O", "12k", 0.176, 0.352, 0.0781]], "relaxed_in": "r²SCAN+U (U = 2.3 eV on Co)", "starting_structure": "a calculated one from the Materials Project"}, "values": {"sites": {"Sr": {"Vzz_1e21_V_per_m2": -3.9, "asymmetry": 0.03, "isotope": "87Sr", "quadrupole_coupling_size_MHz": 28.7, "highest_NQR_line_MHz": 4.79}, "Co1": {"Vzz_1e21_V_per_m2": -10.5, "asymmetry": 0.06, "Vzz_axis": "along c", "isotope": "59Co", "quadrupole_coupling_size_MHz": 106, "highest_NQR_line_MHz": 22.8}, "Co2": {"Vzz_1e21_V_per_m2": 0.67, "asymmetry": 0.84, "Vzz_axis": "at 37° to its shortest bond (to O)", "isotope": "59Co", "quadrupole_coupling_size_MHz": 6.8, "highest_NQR_line_MHz": 1.35}, "Co3": {"Vzz_1e21_V_per_m2": -14.4, "asymmetry": 0.16, "Vzz_axis": "towards a neighbouring O", "isotope": "59Co", "quadrupole_coupling_size_MHz": 147, "highest_NQR_line_MHz": 31.3}, "O1": {"Vzz_1e21_V_per_m2": -1.38, "asymmetry": 0.21, "isotope": "17O", "quadrupole_coupling_size_MHz": 0.854, "highest_NQR_line_MHz": 0.254}, "O2": {"Vzz_1e21_V_per_m2": -8.48, "asymmetry": 0.22, "isotope": "17O", "quadrupole_coupling_size_MHz": 5.25, "highest_NQR_line_MHz": 1.56}, "O3": {"Vzz_1e21_V_per_m2": -9.5, "asymmetry": 0.02, "isotope": "17O", "quadrupole_coupling_size_MHz": 5.88, "highest_NQR_line_MHz": 1.76}}}, "ground_state": {"method": "r²SCAN+U", "program": "dft", "energy_above_hull_meV_per_atom": 40, "magnetic_order": "antiferromagnetic", "kind_of_order_is_decided_in_this_method": false}, "notes_on_the_results": {"notes": ["By Löwdin's projections, Co1's d orbitals hold 7.26 electrons, and dxy + dx²−y² − (dxz + dyz)/2 − dz² is −0.69, with z along the axis of Vzz; Co2's d orbitals hold 7.25 electrons, and dxy + dx²−y² − (dxz + dyz)/2 − dz² is +0.02, with z along the axis of Vzz; Co3's d orbitals hold 7.09 electrons, and dxy + dx²−y² − (dxz + dyz)/2 − dz² is −0.51, with z along the axis of Vzz. These counts move charge from anions to cations, so they compare only between sites with like neighbours, and to about 0.03 electron. A positive imbalance makes Vzz more positive, but uneven p orbitals, which aren't counted, often outweigh it.", "Where the asymmetry is near 1, Vzz's sign and axis say little.", "The remaining notes are on the crystal's structure and ground state.", "Another structure of this formula, one from the Materials Project in space group P6_3/mmc, which starts out like the crystal and relaxes to a lower minimum, lies 15 meV per atom below the crystal.", "The electrons with a U may settle in several states, and this is the lowest that a search found in this cell."]}, "run_times": {"this_property": ["r²SCAN+U single point with electric field gradients (72 atoms, 60 k-points, spin-polarised): 13 min on 16 vCPUs (AMD EPYC).", "r²SCAN+U single point (72 atoms, 60 k-points, spin-polarised): 15 min on 16 vCPUs (AMD EPYC).", "Together these used 7.4 vCPU-hours."]}}